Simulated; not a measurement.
{"material": "amorphous P₁O₂.₁₄N₀.₂₄ on monolayer MoS₂", "family": "amorphous insulators on monolayer channels", "design": {"channel": "MoS2", "host": "P", "guest": null, "share": 0.1, "nitrogen": 0.1}, "what": "one periodic stack of amorphous P₁O₂.₁₄N₀.₂₄ and monolayer MoS₂, with two interfaces", "formula": "Mo12H8N9O83P37S24", "method": "A stack is periodic, with one perfect trigonal prismatic sheet of 12 formula units between the two faces of a film of the insulator. The film was melted and quenched alone by the learned potential PET-MAD, with every mass set to 25 u, and four hydrogens on each face, which extra anions balance (two H₂O in an oxide). Restraints kept it within 21 Å, the anions apart, and each hydrogen on an anion near its face. That potential, with D3's dispersion, laid the sheet on the film and set the stack's height. Then r²SCAN+rVV10 relaxed its atoms for up to about eight steps at Γ, and r²SCAN at one other k-point lined up the sheet and the film's middle by the potentials at their atoms. The insulator's edges are medians over 4 cells of the glass alone, which PET-MAD quenched and r²SCAN relaxed. They are from PBE0 with 1/ε∞ of exact exchange, in one snapshot of PET-MAD's zero-point and 300 K vibrations. The sheet is cut from the 2H crystal, as r²SCAN+rVV10 relaxes that. Its edges are the free sheet's in HSE06, each moved as spin–orbit coupling moves r²SCAN's. The code is our DFT code, but for the crystal, the spin–orbit shifts and the glass's ε∞, which are VASP's.", "check_against_measurements": {"summary": "This method failed its check, against 20 barriers for holes by photoemission on MoS₂ and WS₂ of one or more layers. A change of insulator was 1.31 eV off (root mean square), where 0.5 was allowed and predicting no change gives 1.28. The values were 1.0 eV off, and the worst, one each of TiO₂ and ZnO, 2.5 eV. Three changes of channel on silica were 0.95 eV off, against 0.57. Six conduction edges by internal photoemission were from 0.4 eV too low to 1.4 eV too high. These figures are from before hydrogen was tethered to the anions in the melt. The channel's gap, which the barrier for electrons subtracts, is unchecked, as are the density, the permittivity and the bonds.", "properties": {}}, "caveats": ["The barriers rest on the dipoles of the film's faces, which the potential and the assumed amount of hydrogen set, and the standard errors leave that out. The potential feels no long-range field, and nothing keeps a film unpolarised. So a stack's barriers are for the film's middle, between faces whose own can differ by 2 eV. An insulator that is grown on a sheet may meet it quite differently, and its screening of the sheet's gap isn't included.", "A stack has a gap if r²SCAN gives it over 0.3 eV at its one k-point. The others are averaged in, and the mean is unsound if they are the majority.", "By our own rule, a cell is partly crystallised if its cations' strongest Bragg peak is over half a perfect crystal's. Glassy ones have 0.15 to 0.4 of it, and some lie between.", "The hybrid's gaps of these glasses can miss those of real films by about 2 eV either way. Silica's is 9.9 eV against a measured 8.9 (Afanas'ev and Stesmans, 2000).", "The quick quench leaves defects in some films, such as molecules of water, or silicon with under four anions."], "this_stack": {"electron_barrier_ev": 0.731, "hole_barrier_ev": 5.858, "r2scan_gap_at_one_k_point_ev": 2.059}, "mean_of_all_stacks": {"electron_barrier_ev": null, "hole_barrier_ev": null, "percent_with_a_gap": 43.75}, "partly_crystallised": false, "strongest_bragg_peak_of_the_cations": 0.276, "closest_pair_across_without_hydrogen": {"atoms": "S–O", "angstrom": 2.93}, "hydrogens_on_no_anion": 0, "oxygens_with_two_or_more_hydrogens": 0, "quench_ps": 15.6, "structure_from_learned_potential": {"lattice_angstrom": [[11.0, 0.0, 0.0], [-5.5, 9.526, 0.0], [0.0, 0.0, 27.568]], "sites_fractional": [["Mo", 0.1685, 0.6646, 0.0526], ["S", 0.8346, 0.3312, 0.9959], ["S", 0.8349, 0.3307, 0.1085], ["Mo", 0.3354, 0.9977, 0.0531], ["S", 0.0022, 0.6653, 0.9962], ["S", 0.0024, 0.6648, 0.1091], ["Mo", 0.1695, 0.1648, 0.0525], ["S", 0.8357, 0.8312, 0.9965], ["S", 0.8361, 0.8325, 0.1094], ["Mo", 0.3354, 0.4983, 0.053], ["S", 0.0031, 0.1643, 0.9959], ["S", 0.0035, 0.166, 0.1085], ["Mo", 0.5024, 0.8323, 0.0537], ["S", 0.1694, 0.4988, 0.996], ["S", 0.1671, 0.498, 0.1085], ["Mo", 0.5019, 0.3308, 0.0529], ["S", 0.1691, 0.9978, 0.9964], ["S", 0.1685, 0.9986, 0.1093], ["Mo", 0.6686, 0.6655, 0.053], ["S", 0.3363, 0.3315, 0.9965], ["S", 0.3353, 0.3311, 0.1092], ["Mo", 0.8359, 0.9984, 0.0526], ["S", 0.5019, 0.6675, 0.9976], ["S", 0.5022, 0.6653, 0.1098], ["Mo", 0.6685, 0.1641, 0.0525], ["S", 0.3363, 0.8317, 0.9968], ["S", 0.3342, 0.8306, 0.1096], ["Mo", 0.8355, 0.498, 0.0526], ["S", 0.5017, 0.1642, 0.9964], ["S", 0.5029, 0.1649, 0.1093], ["Mo", 0.0024, 0.8314, 0.0528], ["S", 0.6686, 0.4985, 0.9965], ["S", 0.6688, 0.4982, 0.1092], ["Mo", 0.002, 0.3313, 0.052], ["S", 0.6683, 0.9973, 0.9965], ["S", 0.6702, 0.9998, 0.1095], ["O", 0.7182, 0.8465, 0.8878], ["N", 0.5446, 0.2883, 0.7889], ["N", 0.4435, 0.2419, 0.44], ["N", 0.1842, 0.0465, 0.3032], ["O", 0.6944, 0.7448, 0.541], ["P", 0.0611, 0.7516, 0.5455], ["O", 0.4122, 0.3777, 0.7328], ["P", 0.1344, 0.1975, 0.5749], ["N", 0.7628, 0.9874, 0.3799], ["O", 0.2102, 0.3012, 0.6117], ["P", 0.7651, 0.124, 0.3914], ["O", 0.9193, 0.2491, 0.4007], ["O", 0.745, 0.1844, 0.7686], ["O", 0.413, 0.1595, 0.7062], ["O", 0.704, 0.1828, 0.3531], ["O", 0.8868, 0.5892, 0.2238], ["O", 0.5898, 0.9651, 0.5121], ["O", 0.212, 0.126, 0.5485], ["O", 0.2713, 0.6605, 0.6015], ["O", 0.9128, 0.5351, 0.7089], ["O", 0.8933, 0.4574, 0.4188], ["O", 0.8493, 0.1535, 0.4984], ["O", 0.917, 0.0435, 0.6811], ["O", 0.4755, 0.5416, 0.8175], ["P", 0.8769, 0.9957, 0.632], ["O", 0.7824, 0.4193, 0.6425], ["P", 0.0245, 0.946, 0.2993], ["O", 0.1311, 0.9755, 0.6958], ["O", 0.9977, 0.2511, 0.7902], ["P", 0.6857, 0.1016, 0.4929], ["P", 0.426, 0.2542, 0.7534], ["O", 0.2729, 0.127, 0.7701], ["P", 0.9005, 0.4042, 0.6727], ["O", 0.65, 0.0969, 0.2675], ["O", 0.13, 0.676, 0.7617], ["O", 0.932, 0.0027, 0.2867], ["P", 0.5992, 0.347, 0.8417], ["O", 0.614, 0.1296, 0.5965], ["O", 0.9781, 0.6095, 0.3126], ["P", 0.3699, 0.3773, 0.3208], ["O", 0.3349, 0.0862, 0.2241], ["O", 0.4102, 0.9004, 0.2395], ["P", 0.1524, 0.6493, 0.6275], ["P", 0.7314, 0.2339, 0.2969], ["O", 0.6021, 0.0344, 0.6805], ["O", 0.8858, 0.0128, 0.8253], ["O", 0.7759, 0.6033, 0.5954], ["P", 0.9677, 0.57, 0.7631], ["P", 0.8905, 0.2965, 0.7698], ["O", 0.9835, 0.7199, 0.4181], ["P", 0.9798, 0.2969, 0.5181], ["O", 0.7637, 0.7634, 0.8083], ["O", 0.0929, 0.2504, 0.5264], ["O", 0.6749, 0.5708, 0.7454], ["O", 0.6711, 0.2305, 0.5136], ["O", 0.3093, 0.4339, 0.8918], ["P", 0.5298, 0.5294, 0.7053], ["O", 0.2689, 0.6389, 0.2631], ["P", 0.7528, 0.6265, 0.7925], ["P", 0.6711, 0.4582, 0.6221], ["O", 0.6998, 0.3457, 0.2895], ["O", 0.987, 0.8148, 0.2642], ["N", 0.5901, 0.3517, 0.5792], ["N", 0.5821, 0.4727, 0.6613], ["O", 0.7544, 0.6214, 0.2918], ["P", 0.9834, 0.3129, 0.2442], ["P", 0.58, 0.2169, 0.5606], ["O", 0.0624, 0.7058, 0.6], ["O", 0.1789, 0.7394, 0.6752], ["P", 0.2796, 0.5109, 0.2473], ["O", 0.7533, 0.0176, 0.6111], ["O", 0.3665, 0.7265, 0.7279], ["O", 0.2018, 0.8975, 0.5369], ["O", 0.3137, 0.4959, 0.1976], ["O", 0.9495, 0.1715, 0.2225], ["P", 0.2825, 0.0384, 0.567], ["O", 0.8355, 0.2468, 0.6474], ["O", 0.8279, 0.836, 0.6217], ["P", 0.7063, 0.8349, 0.4023], ["O", 0.1162, 0.2068, 0.8608], ["O", 0.667, 0.2855, 0.8699], ["O", 0.1127, 0.9866, 0.4278], ["P", 0.9912, 0.8675, 0.4068], ["P", 0.2604, 0.0322, 0.7229], ["O", 0.5355, 0.4713, 0.3418], ["P", 0.4552, 0.493, 0.868], ["O", 0.9639, 0.4071, 0.2115], ["O", 0.7611, 0.5529, 0.3784], ["P", 0.0089, 0.4108, 0.4169], ["O", 0.8423, 0.837, 0.4261], ["O", 0.9503, 0.8038, 0.5495], ["O", 0.3859, 0.5012, 0.2851], ["O", 0.765, 0.5507, 0.4705], ["O", 0.5589, 0.5959, 0.9058], ["O", 0.715, 0.5183, 0.8334], ["P", 0.2583, 0.7633, 0.7256], ["O", 0.3015, 0.9188, 0.74], ["O", 0.0398, 0.4924, 0.6425], ["P", 0.839, 0.871, 0.8567], ["P", 0.6841, 0.5961, 0.3416], ["O", 0.6758, 0.1252, 0.4364], ["O", 0.0404, 0.3938, 0.4719], ["O", 0.1354, 0.381, 0.2677], ["P", 0.8485, 0.5723, 0.4276], ["O", 0.4287, 0.1126, 0.5392], ["O", 0.9448, 0.3569, 0.5586], ["O", 0.4837, 0.3597, 0.872], ["O", 0.0415, 0.65, 0.5088], ["O", 0.5839, 0.7686, 0.4331], ["O", 0.3995, 0.2807, 0.2824], ["N", 0.9267, 0.4428, 0.7959], ["O", 0.9718, 0.8607, 0.3502], ["O", 0.9573, 0.8566, 0.8732], ["O", 0.2928, 0.0232, 0.6185], ["O", 0.43, 0.0741, 0.3055], ["O", 0.132, 0.4931, 0.3879], ["P", 0.9135, 0.6508, 0.275], ["N", 0.8835, 0.2041, 0.8779], ["P", 0.9781, 0.1707, 0.8411], ["O", 0.9888, 0.0653, 0.5888], ["P", 0.4862, 0.958, 0.2875], ["O", 0.8926, 0.2779, 0.2931], ["P", 0.3304, 0.1144, 0.2789], ["P", 0.7967, 0.7435, 0.5732], ["O", 0.9119, 0.6697, 0.7801], ["O", 0.6848, 0.733, 0.3544], ["N", 0.4167, 0.2083, 0.4024], ["O", 0.9589, 0.348, 0.7157], ["P", 0.6952, 0.1045, 0.6404], ["H", 0.3627, 0.0117, 0.2202], ["H", 0.9118, 0.5126, 0.2195], ["H", 0.9432, 0.0987, 0.2475], ["H", 0.3245, 0.7332, 0.2466], ["H", 0.9379, 0.293, 0.8974], ["H", 0.2306, 0.3421, 0.8776], ["H", 0.6226, 0.7017, 0.897], ["H", 0.7888, 0.1909, 0.8675]]}, "structure_after_r2scan": {"lattice_angstrom": [[11.0, 0.0, 0.0], [-5.5, 9.526, 0.0], [0.0, 0.0, 27.568]], "sites_fractional": [["Mo", 0.1517, 0.6879, 0.0495], ["S", 0.8189, 0.3544, 0.9925], ["S", 0.8183, 0.3547, 0.1057], ["Mo", 0.3182, 0.0214, 0.0496], ["S", 0.9855, 0.6883, 0.9927], ["S", 0.985, 0.6879, 0.106], ["Mo", 0.1526, 0.1881, 0.0493], ["S", 0.8184, 0.8548, 0.9929], ["S", 0.8188, 0.8548, 0.1063], ["Mo", 0.3186, 0.5213, 0.0497], ["S", 0.9859, 0.1876, 0.993], ["S", 0.9863, 0.1888, 0.1058], ["Mo", 0.4853, 0.8553, 0.0504], ["S", 0.1525, 0.5216, 0.9928], ["S", 0.1516, 0.5213, 0.1061], ["Mo", 0.4855, 0.3547, 0.0492], ["S", 0.1519, 0.0211, 0.9926], ["S", 0.1514, 0.0214, 0.1062], ["Mo", 0.6518, 0.6883, 0.0497], ["S", 0.319, 0.3552, 0.9925], ["S", 0.3191, 0.3537, 0.1058], ["Mo", 0.8187, 0.0213, 0.0496], ["S", 0.4847, 0.6901, 0.994], ["S", 0.4852, 0.6878, 0.1067], ["Mo", 0.6518, 0.1878, 0.0493], ["S", 0.3191, 0.8548, 0.9932], ["S", 0.3175, 0.8547, 0.1066], ["Mo", 0.8187, 0.5215, 0.0492], ["S", 0.4848, 0.1874, 0.9927], ["S", 0.4856, 0.1883, 0.106], ["Mo", 0.9851, 0.8547, 0.0494], ["S", 0.6525, 0.5219, 0.9928], ["S", 0.652, 0.5211, 0.106], ["Mo", 0.9856, 0.3549, 0.0494], ["S", 0.6512, 0.0203, 0.993], ["S", 0.653, 0.0226, 0.1066], ["O", 0.6924, 0.843, 0.8802], ["N", 0.5321, 0.2794, 0.7922], ["N", 0.4521, 0.2471, 0.4476], ["N", 0.1811, 0.0711, 0.299], ["O", 0.7121, 0.7053, 0.55], ["P", 0.0958, 0.7427, 0.5524], ["O", 0.3975, 0.35, 0.7293], ["P", 0.1553, 0.1941, 0.5663], ["N", 0.7747, 0.9909, 0.3801], ["O", 0.2282, 0.2951, 0.604], ["P", 0.7722, 0.1256, 0.3903], ["O", 0.927, 0.2521, 0.3969], ["O", 0.7177, 0.1694, 0.7829], ["O", 0.4184, 0.1372, 0.7103], ["O", 0.7011, 0.1762, 0.3536], ["O", 0.9174, 0.5897, 0.2268], ["O", 0.6242, 0.9628, 0.5113], ["O", 0.2346, 0.1232, 0.5403], ["O", 0.2892, 0.626, 0.6155], ["O", 0.9361, 0.5405, 0.7098], ["O", 0.919, 0.4694, 0.4135], ["O", 0.8752, 0.1598, 0.4928], ["O", 0.9762, 0.0689, 0.6728], ["O", 0.4843, 0.5417, 0.8093], ["P", 0.9139, 0.0021, 0.6274], ["O", 0.7548, 0.3862, 0.6613], ["P", 0.0307, 0.9428, 0.2977], ["O", 0.1432, 0.9333, 0.6969], ["O", 0.9772, 0.2497, 0.796], ["P", 0.7105, 0.1019, 0.4924], ["P", 0.4182, 0.2358, 0.7547], ["O", 0.2646, 0.1046, 0.7696], ["P", 0.8989, 0.3948, 0.6768], ["O", 0.6335, 0.0912, 0.2683], ["O", 0.1142, 0.683, 0.7719], ["O", 0.9131, 0.9636, 0.2836], ["P", 0.5821, 0.3447, 0.8451], ["O", 0.624, 0.11, 0.5986], ["O", 0.9918, 0.6024, 0.3181], ["P", 0.3822, 0.3838, 0.3218], ["O", 0.3383, 0.0956, 0.2232], ["O", 0.3923, 0.891, 0.2431], ["P", 0.1743, 0.6324, 0.6379], ["P", 0.7272, 0.2267, 0.2965], ["O", 0.6485, 0.0417, 0.6839], ["O", 0.8769, 0.0055, 0.8228], ["O", 0.8073, 0.5943, 0.6125], ["P", 0.9539, 0.5687, 0.7658], ["P", 0.8606, 0.2843, 0.7779], ["O", 0.0019, 0.728, 0.4188], ["P", 0.0079, 0.3025, 0.512], ["O", 0.7407, 0.7568, 0.8013], ["O", 0.1178, 0.2502, 0.5176], ["O", 0.6564, 0.5498, 0.7411], ["O", 0.695, 0.2253, 0.5168], ["O", 0.2877, 0.4479, 0.8735], ["P", 0.5106, 0.5088, 0.7046], ["O", 0.2485, 0.6227, 0.2646], ["P", 0.7225, 0.6133, 0.7906], ["P", 0.6734, 0.4445, 0.629], ["O", 0.708, 0.3474, 0.2916], ["O", 0.0257, 0.8147, 0.2683], ["N", 0.6237, 0.3484, 0.5819], ["N", 0.5641, 0.461, 0.6572], ["O", 0.7836, 0.6314, 0.2923], ["P", 0.9786, 0.2924, 0.2438], ["P", 0.6027, 0.2086, 0.5638], ["O", 0.1138, 0.7154, 0.6074], ["O", 0.2003, 0.7141, 0.6868], ["P", 0.2699, 0.5004, 0.2487], ["O", 0.7821, 0.0153, 0.6105], ["O", 0.3458, 0.6855, 0.7541], ["O", 0.2267, 0.894, 0.54], ["O", 0.3081, 0.4886, 0.1995], ["O", 0.9478, 0.1518, 0.2227], ["P", 0.303, 0.0419, 0.5658], ["O", 0.8576, 0.2553, 0.6387], ["O", 0.8635, 0.8397, 0.6238], ["P", 0.7215, 0.8377, 0.4012], ["O", 0.0959, 0.2003, 0.8642], ["O", 0.6469, 0.2878, 0.8766], ["O", 0.1274, 0.9938, 0.4305], ["P", 0.0086, 0.8758, 0.4077], ["P", 0.2679, 0.0062, 0.7264], ["O", 0.5544, 0.485, 0.3369], ["P", 0.4404, 0.4965, 0.8606], ["O", 0.9576, 0.3861, 0.2115], ["O", 0.7706, 0.5608, 0.381], ["P", 0.0269, 0.4138, 0.4108], ["O", 0.8578, 0.8426, 0.4258], ["O", 0.9733, 0.7788, 0.5566], ["O", 0.3801, 0.5012, 0.288], ["O", 0.794, 0.5486, 0.4719], ["O", 0.5329, 0.5979, 0.8999], ["O", 0.7002, 0.513, 0.833], ["P", 0.2552, 0.74, 0.7417], ["O", 0.3186, 0.9038, 0.7484], ["O", 0.0377, 0.4826, 0.6456], ["P", 0.814, 0.858, 0.852], ["P", 0.7036, 0.6044, 0.34], ["O", 0.6893, 0.1288, 0.4371], ["O", 0.0633, 0.399, 0.4657], ["O", 0.1289, 0.364, 0.269], ["P", 0.8695, 0.5784, 0.4266], ["O", 0.4525, 0.1098, 0.5403], ["O", 0.9791, 0.3617, 0.5541], ["O", 0.4602, 0.3595, 0.8698], ["O", 0.08, 0.6409, 0.5163], ["O", 0.5983, 0.7663, 0.4315], ["O", 0.4103, 0.2899, 0.2817], ["N", 0.9044, 0.4377, 0.7973], ["O", 0.9944, 0.8694, 0.3515], ["O", 0.9217, 0.8281, 0.8691], ["O", 0.3063, 0.0434, 0.6181], ["O", 0.4146, 0.0702, 0.3074], ["O", 0.149, 0.4868, 0.3806], ["P", 0.9402, 0.6491, 0.2777], ["N", 0.8493, 0.1699, 0.8817], ["P", 0.9562, 0.1577, 0.8446], ["O", 0.0084, 0.0591, 0.5788], ["P", 0.4697, 0.9518, 0.2902], ["O", 0.8832, 0.2548, 0.2923], ["P", 0.3303, 0.1236, 0.2775], ["P", 0.8237, 0.7239, 0.582], ["O", 0.8858, 0.6597, 0.7772], ["O", 0.7063, 0.7427, 0.3527], ["N", 0.4686, 0.2454, 0.4085], ["O", 0.9087, 0.309, 0.7196], ["P", 0.7274, 0.1052, 0.6404], ["H", 0.356, 0.0162, 0.2174], ["H", 0.931, 0.5053, 0.2203], ["H", 0.9333, 0.0738, 0.2463], ["H", 0.3025, 0.7169, 0.2486], ["H", 0.8861, 0.2538, 0.904], ["H", 0.2118, 0.3459, 0.8682], ["H", 0.5983, 0.7058, 0.892], ["H", 0.748, 0.1367, 0.8726]]}, "definitions": "The barrier for holes is the channel's valence edge less the insulator's, and that for electrons is the insulator's conduction edge less the channel's. By our own rule, the glass's valence edge passes over one filled level for every 20 anions, which in oxides usually puts it 0.2 to 0.7 eV under the highest, and with nitrogen can put it further. Its conduction edge passes over up to as many empty levels that are spread over fewer than ten atoms.", "notes_on_the_results": {"why_null": "Most of this design's stacks have no gap, so charge can cross their interfaces and pin the line-up. The mean barriers are left null, as are those of each stack with no gap."}, "run_times": ["r²SCAN and HSE06 on the channel in our DFT code, 2 runs (3 to 12 atoms): 8 to 30 s each on 16 vCPUs (AMD EPYC, Intel Xeon).", "melt, quench and vibrations of the glass with PET-MAD, 6 runs (115 atoms): 1,892 to 2,780 s each on 4 vCPUs (AMD EPYC).", "r²SCAN relaxation of the glass in our DFT code, 4 runs (115 atoms): 360 to 850 s each on 16 vCPUs (AMD EPYC, Intel Xeon).", "levels of the glass in our DFT code, once with HSE06 and twice with dielectric-dependent PBE0, 4 runs (115 atoms): 270 to 405 s each on 16 vCPUs (AMD EPYC).", "r²SCAN relaxation of the glass in our DFT code, with no result, 2 runs: 661 to 1,967 s each on 16 vCPUs (AMD EPYC).", "melt and quench of the film with PET-MAD, 16 runs (137 atoms): 954 to 2,561 s each on 4 vCPUs (AMD EPYC, Intel Xeon).", "relaxation of the sheet on the film with PET-MAD and D3, 16 runs (173 atoms): 569 to 816 s each on 4 vCPUs (AMD EPYC).", "r²SCAN+rVV10 relaxation of the stack in our DFT code, 16 runs (173 atoms): 70 to 200 s each on 16 vCPUs (AMD EPYC, Intel Xeon)."]}